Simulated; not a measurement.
{"formula": "C8H11CdN9O10", "space_group": "P-1", "property": "orbital make-up of the electronic states", "method": {"name": "r²SCAN+rVV10, with Löwdin's projections of the states", "program": "our DFT code", "known_error": "In our tests on 61 crystals, our DFT code and VASP agreed within 0.05 eV on a centre and 1 point on a share nine times in ten, but another choice of orbitals often changes a share by 10 to 60% of itself, and typically moves a centre by 0.1 eV, or by 0.3 for an early metal's d and 0.7 for a metal's p."}, "notes": ["Our DFT code projects the states on free atoms' orbitals, made orthogonal by Löwdin's method, and our own script averages over energy, so counts and shares are approximate.", "A shell's centre is the mean energy of the middle 80% of its filled states, over all its element's atoms, and its marks are the means around their 10% and 90% points. Its count includes its share of the bonds, so a formally empty shell has one too.", "What a shell has below the lowest energy that is counted, as in the 2s bands of N, O and F, is left out, so its count can be short.", "In our tests against measurement (in arXiv:1505.05245 and arXiv:2007.11150), r²SCAN put the d states of Zn and Cd 1.6 to 3.2 eV too high.", "Energies are from the valence-band top, and states are counted down to −12 eV, or −17 for Cd 4d. A shell may have gaps between its marks, so its centre is a mean and needn't be a level. Weight in a distant band can pull a mark far out, and the centre too.", "The shares of the highest filled and the lowest empty state are means over any states that are degenerate with them. Those within 0.3 eV can differ, since a flatter band nearby can outweigh that state.", "The rest of the states lies in shells that aren't named, such as most elements' outer s, or in no orbital, as between the atoms. Most metals' empty p shells aren't projected on, so their neighbours' counts and shares take in part of that weight.", "The remaining notes are on the crystal's structure and ground state.", "In a crystal of molecules, the gap in r²SCAN+rVV10 was typically 35 to 45% narrower than by G₀W₀ in our tests."], "structure": {"cell": {"a": 7.549, "b": 9.955, "c": 10.395, "alpha": 114.64, "beta": 94.34, "gamma": 93.71}, "sites": [["Cd", "2i", 0.0137, 0.033, 0.3213], ["C", "2i", -0.0024, 0.6276, 0.2307], ["C", "2i", 0.0581, 0.5237, 0.8346], ["C", "2i", 0.0955, 0.2708, 0.6578], ["C", "2i", 0.1442, 0.3442, 0.353], ["C", "2i", 0.2129, 0.5808, 0.8057], ["C", "2i", 0.2677, 0.33, 0.6439], ["C", "2i", 0.3172, 0.1747, 0.8643], ["C", "2i", 0.3375, 0.4857, 0.7194], ["O", "2i", 0.004, 0.29, 0.38], ["O", "2i", 0.0299, 0.139, 0.5814], ["O", "2i", 0.1611, 0.1463, 0.8852], ["O", "2i", 0.1546, 0.8142, 0.9558], ["O", "2i", 0.2086, 0.8123, 0.2408], ["O", "2i", 0.2482, 0.583, 0.1151], ["O", "2i", 0.3159, 0.1104, 0.4545], ["O", "2i", 0.3744, 0.7973, 0.8301], ["O", "2i", 0.4566, 0.7367, 0.4196], ["O", "2i", 0.4885, 0.5346, 0.7102], ["N", "2i", 0.158, 0.6771, 0.1951], ["N", "2i", 0.1901, 0.1049, 0.1785], ["N", "2i", 0.2054, 0.4882, 0.4225], ["N", "2i", 0.2401, 0.2588, 0.2492], ["N", "2i", 0.2507, 0.7394, 0.8675], ["N", "2i", 0.2924, 0.9507, 0.6527], ["N", "2i", 0.3797, 0.2321, 0.556], ["N", "2i", 0.3948, 0.0793, 0.7524], ["N", "2i", 0.4188, 0.301, 0.9504], ["H", "2i", 0.0236, 0.4006, 0.0929], ["H", "2i", 0.1334, 0.0803, 0.0779], ["H", "2i", 0.1308, 0.5597, 0.4922], ["H", "2i", 0.3027, 0.052, 0.167], ["H", "2i", 0.3182, 0.5276, 0.3963], ["H", "2i", 0.3121, 0.9387, 0.5529], ["H", "2i", 0.3326, 0.8605, 0.6648], ["H", "2i", 0.3618, 0.3011, 0.2376], ["H", "2i", 0.3639, 0.3754, 0.0326], ["H", "2i", 0.462, 0.6694, 0.0749], ["H", "2i", 0.5223, 0.1027, 0.7366]], "relaxed_in": "r²SCAN+rVV10", "starting_structure": "a measured one from the Crystallography Open Database"}, "values": {"filled_shells": {"Cd 4d": {"electrons_per_atom": 10.0, "centre_eV": -6.31, "lower_mark_eV": -7.2, "upper_mark_eV": -4.7}, "C 2p": {"electrons_per_atom": 2.2, "centre_eV": -5.5, "lower_mark_eV": -9.5, "upper_mark_eV": -0.8}, "O 2p": {"electrons_per_atom": 4.5, "centre_eV": -3.4, "lower_mark_eV": -8.2, "upper_mark_eV": -0.7}, "N 2p": {"electrons_per_atom": 3.2, "centre_eV": -5.87, "lower_mark_eV": -9.4, "upper_mark_eV": -0.7}, "H 1s": {"electrons_per_atom": 0.5, "centre_eV": -7.44, "lower_mark_eV": -9.9, "upper_mark_eV": -3.5}}, "shares_within_0.3_eV_of_the_valence_band_top_percent": {"O 2p": 58, "C 2p": 26, "N 2p": 13, "H 1s": 1, "the rest": 2}, "shares_within_0.3_eV_of_the_conduction_band_bottom_percent": {"O 2p": 44, "N 2p": 29, "C 2p": 24, "the rest": 3}, "shares_of_the_highest_filled_state_percent": {"C 2p": 38, "O 2p": 37, "N 2p": 22, "the rest": 2}, "shares_of_the_lowest_empty_state_percent": {"O 2p": 42, "N 2p": 28, "C 2p": 26, "H 1s": 1, "the rest": 3}}, "ground_state": {"method": "r²SCAN+rVV10", "program": "our DFT code", "energy_above_hull_meV_per_atom": 397, "magnetic_order": "none"}, "run_times": {"this_property": ["Our DFT code, r²SCAN+rVV10 single point with density of states (78 atoms, 36 k-points, 336-point k-mesh for the density of states): 12 min on 16 vCPUs (Intel Xeon)."]}}